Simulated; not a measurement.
{"formula": "Tl3VO4", "space_group": "Imm2", "property": "Seebeck coefficient against doping and temperature", "of": {"carriers": "electrons"}, "method": {"name": "Boltzmann equation at a constant relaxation time, on HSE06's bands with spin–orbit coupling, as our own script fitted them to its levels and r²SCAN's", "program": "The DFT code and BoltzTraP2 26.3.1", "known_error": "In our only tests with gaps over 1 eV in r²SCAN, on three oxides and TiCoSb, whose gaps reach 2.2 eV, it fell short of all 14 measured coefficients, typically by a third."}, "notes": ["BoltzTraP2 interpolated the bands from 374 k-points that symmetry leaves distinct, and misses further points near the edges by about 1 meV.", "Each mass is that of one parabolic band with as many electrons and the same conductivity or Seebeck coefficient.", "The values without an axis are for grains of all orientations side by side.", "While one sign of carrier conducts, the coefficient depends on how the relaxation time changes with energy, and not on its length. The second set of values has scattering in proportion to the density of states, which in doped crystals missed measurements by more, nearly always falling short, and sometimes had the wrong sign.", "The highest power factor is sought among the dopings of 10¹⁷ to 10²¹ per cm³ that give the coefficient the carriers' own sign, and leave the Fermi level within 0.5 eV of the gap.", "Doping only moves the Fermi level in the static crystal's bands, which is crude at 10²¹ per cm³. Phonon drag and polarons are left out, and whether the crystal can be so doped or so heated isn't calculated.", "The remaining notes are on the crystal's structure and ground state.", "A real form can lie above another if it is made at high pressure or temperature. DFT can also misrank two forms, as r²SCAN puts rutile above anatase, and hcp Co above bcc.", "In our tests on thirteen oxides of pentavalent V, the gap in r²SCAN was from 13% narrower than the measured one to 30% wider, and more often wider.", "With spin–orbit coupling a gap in r²SCAN is usually too narrow, so it needn't be nearer the real one than the gap without."], "values": {"net_doping_per_cm3": [1e+18, 1e+19, 1e+20, 1e+21], "seebeck_coefficient_microvolt_per_K": {"300 K": [-602, -406, -227, -91], "600 K": [-717, -519, -324, -144], "900 K": [-763, -565, -367, -175]}, "seebeck_coefficient_with_scattering_by_density_of_states_microvolt_per_K": {"300 K": [-489, -294, -123, -26], "600 K": [-620, -423, -232, -81], "900 K": [-694, -496, -301, -130]}, "seebeck_coefficient_by_axis_microvolt_per_K": {"a": {"300 K": [-612, -416, -236, -98], "600 K": [-728, -530, -335, -154], "900 K": [-774, -576, -378, -186]}, "b": {"300 K": [-600, -404, -224, -85], "600 K": [-709, -511, -316, -134], "900 K": [-752, -553, -356, -162]}, "c": {"300 K": [-568, -372, -192, -68], "600 K": [-683, -486, -291, -119], "900 K": [-737, -538, -342, -153]}}, "conductivity_over_relaxation_time_1e18_per_ohm_m_s": {"300 K": [0.033, 0.33, 3.2, 25], "600 K": [0.024, 0.24, 2.4, 20], "900 K": [0.019, 0.19, 1.8, 16]}, "conductivity_over_relaxation_time_by_axis_1e18_per_ohm_m_s": {"a": {"300 K": [0.048, 0.48, 4.7, 40], "600 K": [0.038, 0.38, 3.7, 33], "900 K": [0.031, 0.31, 3.1, 28]}, "b": {"300 K": [0.041, 0.41, 3.9, 29], "600 K": [0.029, 0.28, 2.8, 22], "900 K": [0.021, 0.21, 2.1, 18]}, "c": {"300 K": [0.011, 0.1, 0.92, 5.0], "600 K": [0.0058, 0.058, 0.55, 3.9], "900 K": [0.0039, 0.039, 0.38, 3.0]}}, "fermi_level_above_the_conduction_band_bottom_eV": {"300 K": [-0.1, -0.04, 0.02, 0.12], "600 K": [-0.29, -0.17, -0.05, 0.09], "900 K": [-0.51, -0.33, -0.15, 0.05]}, "conductivity_mass_in_electron_masses": {"300 K": [0.84, 0.85, 0.89, 1.1], "600 K": [1.2, 1.2, 1.2, 1.4], "900 K": [1.5, 1.5, 1.5, 1.8]}, "seebeck_mass_in_electron_masses": {"300 K": [2.3, 2.4, 2.6, 3.2], "600 K": [2.8, 2.8, 2.9, 2.9], "900 K": [2.7, 2.7, 2.7, 2.6]}, "highest_power_factor_over_relaxation_time_1e10_W_per_m_K2_s": {"300 K": 23, "600 K": 42, "900 K": 49}, "doping_at_that_power_factor_per_cm3": {"300 K": 5e+20, "600 K": 7e+20, "900 K": 9e+20}, "seebeck_coefficient_at_that_power_factor_microvolt_per_K": {"300 K": -128, "600 K": -172, "900 K": -184}, "gap_of_these_bands_eV": 3.21}, "structure": {"cell": {"a": 5.881, "b": 8.235, "c": 6.497}, "sites": [["Tl", "2a", 0, 0, 0], ["Tl", "4d", 0, 0.2351, 0.4724], ["V", "2b", 0, 0.5, 0.9577], ["O", "4c", 0.2545, 0, 0.311], ["O", "4d", 0, 0.3289, 0.1058]], "relaxed_in": "r²SCAN", "starting_structure": "a calculated one from the Materials Project"}, "ground_state": {"method": "r²SCAN", "program": "dft", "energy_above_hull_meV_per_atom": 7, "magnetic_order": "none"}, "notes_on_the_results": {"notes": ["The bands are r²SCAN's, corrected by a fit to HSE06's own levels at 56 k-points. Near the edges the fit misses a point that is left out of it by about 3 meV, on average.", "The bands have a gap of 3.21 eV, against a gap of 2.67 eV in r²SCAN with spin–orbit coupling.", "Within 0.3 eV of their bottom, the conduction bands have minima at a point near k = (0.29, 0, 0.74) (4 valleys, in one spin–orbit branch), at the zone-boundary point k = (0.5, 0.5, 0.5) (2 valleys, in one spin–orbit branch, 0.02 eV higher), at the zone-boundary point k = (0.5, 0.5, 0.5) (2 valleys, in one spin–orbit branch, 0.05 eV higher), at a point near k = (0.73, 0, 0.2) (4 valleys, in one spin–orbit branch, 0.06 eV higher) and further off at other points. Here k is in the reciprocal axes of the conventional cell. Valleys with a barrier of under 15 meV between them count as one. Where the coupling parts the spins, a valley that is named for a point may lie beside it.", "The remaining notes are on the crystal's structure and ground state.", "The crystal lies 7 meV per atom above another structure of this formula, one from our own calculations in space group P6_3."]}, "run_times": {"this_property": ["r²SCAN+SOC single point with band energies, 6 runs (8 atoms, 4×4×4 k-mesh): from 11 s (bands at 35 k-points) to 24 s (bands at 114 k-points) on 16 vCPUs (AMD EPYC), summing to 1.8 min.", "r²SCAN+SOC single point with band energies (8 atoms, 4×4×4 k-mesh, bands at 8 k-points): 16 s on 4 vCPUs (AMD EPYC).", "Gaussian-process model of a hybrid's correction to the bands, 3 runs: 2 s each on 4 vCPUs (AMD EPYC), summing to 6 s.", "HSE06+SOC single point with band energies, 2 runs (8 atoms, 3×3×3 k-mesh, light settings): 84 s (bands at 20 k-points) and 1.9 min (bands at 28 k-points) on 16 vCPUs (AMD EPYC).", "BoltzTraP2, band interpolation and Boltzmann transport (8 atoms, 12 bands, 374 irreducible k-points): 7 s on 4 vCPUs (AMD EPYC).", "BoltzTraP2, band interpolation and search for valleys (8 atoms, 12 bands, 374 irreducible k-points): 3 s on 4 vCPUs (AMD EPYC).", "Together these used 83 vCPU-minutes."]}}